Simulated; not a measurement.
{"formula": "Ba2LaAg5S6", "space_group": "C2/m", "property": "point defect", "of": {"defect": "interstitial H"}, "method": {"name": "HSE06 supercell at one k-point, with the atoms held where r²SCAN left them after a search in PBEsol, and corrected for its size", "program": "VASP 6.6.1, with our DFT code for the band gap and the permittivities, and pydefect 0.10.1 for the correction", "known_error": "Hydrogen's levels were 0.09 eV from measured ones on average in eight semiconductors."}, "notes": ["Charges from +1 to −1 were calculated, in a supercell of 56 atoms whose images lie 9.5 Å apart. There, at one mean-value k-point, away from Γ, VASP relaxed twelve defect structures with PBEsol, and then, with r²SCAN, the best at each charge that the defect held. A relaxation stops, often at its first step in the second functional, once it is predicted to gain under 4 meV more in the first or 8 meV in the second, and that gain is counted. One that runs out of steps may have up to 50 meV left. The size correction (after Kumagai and Oba) uses a static permittivity of 13.2 to 14.9 by axis.", "Only its likeliest places were calculated, so a lower one may have been missed. Only the nearest neighbours are listed, so longer bonds may be left out.", "The remaining notes are on the crystal's structure and ground state.", "r²SCAN puts Cu's and Ag's filled d levels too high, so such a compound's gap is typically 0.6 to 1.1 eV too narrow, and can close."], "caution": "Some of these results are doubtful; see the notes after them.", "structure": {"cell": {"a": 14.033, "b": 4.266, "c": 11.261, "beta": 94.75}, "sites": [["Ag", "2a", 0, 0, 0], ["Ag", "4i", 0.0195, 0, 0.2533], ["Ag", "4i", 0.3563, 0, 0.0358], ["Ba", "4i", 0.251, 0, 0.709], ["La", "2d", 0, 0.5, 0.5], ["S", "4i", 0.1322, 0, 0.4477], ["S", "4i", 0.1581, 0, 0.0996], ["S", "4i", 0.414, 0, 0.2574]], "relaxed_in": "r²SCAN", "starting_structure": "a measured one from the Crystallography Open Database"}, "values": {"host_band_gap_eV": 2.25, "stable_charges": [1, -1], "transition_levels": [{"charges": "+1/-1", "above_valence_band_eV": 1.49, "below_conduction_band_eV": 0.76}]}, "ground_state": {"method": "r²SCAN", "program": "our DFT code", "energy_above_hull_meV_per_atom": 0, "magnetic_order": "none"}, "notes_on_the_results": {"notes": ["VASP then ran HSE06 on three of the defect's structures and on the perfect cell, with the atoms held. Those are the states that were stable in r²SCAN or might become so, and the hybrid hasn't tested any other charge. The valence-band top is the perfect cell's highest level, moved by r²SCAN's step from its k-point to the true top, and the gap of 2.3 eV is HSE06's by our DFT code.", "As the Fermi level rises through the gap, the defect's charge goes from +1 to −1. (+1/−1) lies 1.49 eV above the valence-band top and 0.76 eV below the conduction-band bottom. It takes more than one electron at once (negative U), and there the charge 0 lies 0.69 eV higher.", "Counting from the valence-band top, the study from r²SCAN's energies, in the same gap, has (+1/−1) at 1.45 eV.", "At a charge of +1, it has 1 S at 1.39 Å. At a charge of −1, it has 1 La at 2.20 Å and 2 Ba at 2.65 Å.", "Much of the conduction-band bottom lies on La, whose 4f levels r²SCAN misplaces, so the defect's levels are less sure than usual."]}, "run_times": {"this_property": ["Our DFT code, r²SCAN single point (14 atoms, 36 k-points): 9 s on 4 vCPUs (AMD EPYC 9R45).", "Our DFT code, HSE06 single point with band energies (14 atoms, 36 k-points, bands at 2 k-points): 2.4 min on 16 vCPUs (AMD EPYC).", "Our DFT code, r²SCAN single point with band energies (14 atoms, 60 k-points, bands at 4 k-points): 10 s on 4 vCPUs (AMD EPYC).", "Our DFT code, r²SCAN DFPT Γ-point phonons, permittivity and Born charges with their ground state (14 atoms, 60 k-points, further k-points of its own for the field's response): 69 s on 16 vCPUs (AMD EPYC).", "pydefect, finite-size charge corrections, 14 runs: 2 to 3 s each on 4 vCPUs (AMD EPYC), summing to 30 s.", "Its runs, timed or not, include those on the perfect crystal, and the semilocal search for the defect's structures."]}}